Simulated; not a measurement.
{"formula": "CsCuZnSe2", "space_group": "Cmme", "property": "band gap", "method": {"name": "HSE06, without phonons or spin–orbit coupling, but for the values that name the coupling", "program": "dft", "known_error": "In our tests on 80 compounds of Cu or Ag, HSE06 missed the measured gap by 0.35 eV on average, and was usually too narrow."}, "notes": ["Coordinates of k are in the reciprocal axes of the conventional cell."], "values": {"band_gap_eV": 3.04, "gap_type": "indirect", "valence_top_at": "zone-boundary point k = (0, 0, 0.5)", "conduction_bottom_at": "zone-boundary point k = (0, 1, 0)", "least_direct_gap_eV": 3.26, "least_direct_gap_at": "zone-boundary point k = (0, 1, 0)", "band_gap_with_spin_orbit_eV": 3.02}, "structure": {"cell": {"a": 6.154, "b": 14.004, "c": 6.201}, "sites": [["Cs", "4g", 0, 0.25, 0.2331], ["Cu", "4c", 0, 0, 0], ["Zn", "4b", 0.25, 0, 0.5], ["Se", "8m", 0, 0.1017, 0.7167]], "relaxed_in": "r²SCAN+rVV10", "starting_structure": "a calculated one from the Alexandria database"}, "ground_state": {"method": "r²SCAN+rVV10", "program": "dft", "energy_above_hull_meV_per_atom": 37, "band_gap_eV": 2.22, "magnetic_order": "none"}, "notes_on_the_results": {"notes": ["The gap with spin–orbit coupling is HSE06's, less the 0.02 eV that the coupling takes from the gap in r²SCAN on this structure."]}, "run_times": {"this_property": ["HSE06 single point with band energies (10 atoms, 36 k-points, bands at 3 k-points): 19 s on 16 vCPUs (AMD EPYC).", "r²SCAN single point, 2 runs (10 atoms): 6 s (36 k-points) and 15 s (144 k-points) on 4 vCPUs (Intel Xeon).", "r²SCAN single point with band energies, 2 runs (10 atoms, 36 k-points): 16 s (bands at 15 k-points) and 19 s (bands at 64 k-points) on 4 vCPUs (Intel Xeon).", "r²SCAN+SOC single point with band energies (10 atoms, 36 k-points, with a search for the band edges over many further k-points): 20 s on 16 vCPUs (Intel Xeon).", "Together these used 14 vCPU-minutes.", "Of these, the runs added for a study of the band edges with spin–orbit coupling (methods run: r²SCAN, r²SCAN+SOC) used 9.1 vCPU-minutes.", "A calculation may also rest on runs that weren't added for it."]}}